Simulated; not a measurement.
{"formula": "C4H11BBrF4N", "space_group": "P2_1/m", "property": "band gap", "method": {"name": "HSE06, without phonons or spin–orbit coupling, but for the values that name the coupling", "program": "dft", "known_error": "In our tests on crystals of molecules or rare-gas atoms, HSE06's gap was 2 to 4.6 eV narrower than our G₀W₀'s and 3.8 narrower than one measured band gap, though 0.3 above one edge of absorption."}, "notes": ["Coordinates of k are in the reciprocal axes of the conventional cell."], "values": {"band_gap_eV": 6.67, "gap_type": "indirect, but nearly direct", "valence_top_at": "Γ", "conduction_bottom_at": "zone-boundary point k = (0.5, 0, −0.5)", "least_direct_gap_eV": 6.7, "least_direct_gap_at": "zone-boundary point k = (0.5, 0, −0.5)", "band_gap_with_spin_orbit_eV": 6.64}, "structure": {"cell": {"a": 5.802, "b": 7.572, "c": 9.292, "beta": 104.76}, "sites": [["C", "2e", 0.1435, 0.25, 0.3866], ["C", "2e", 0.2171, 0.25, 0.1435], ["C", "4f", 0.1272, 0.5881, 0.8198], ["H", "2e", 0.134, 0.25, 0.0248], ["H", "4f", 0.0127, 0.0273, 0.7945], ["H", "4f", 0.2105, 0.5971, 0.9384], ["H", "4f", 0.2505, 0.1308, 0.4127], ["H", "4f", 0.2604, 0.5837, 0.7564], ["H", "4f", 0.3238, 0.1316, 0.176], ["B", "2e", 0.5525, 0.25, 0.7586], ["N", "2e", 0.0223, 0.25, 0.2234], ["Br", "2e", 0.9193, 0.25, 0.5088], ["F", "2e", 0.4078, 0.25, 0.8578], ["F", "2e", 0.7936, 0.25, 0.8415], ["F", "4f", 0.4883, 0.5986, 0.3311]], "relaxed_in": "r²SCAN+rVV10", "starting_structure": "a measured one from the Crystallography Open Database"}, "ground_state": {"method": "r²SCAN+rVV10", "program": "dft", "energy_above_hull_meV_per_atom": 107, "band_gap_eV": 5.6, "magnetic_order": "none"}, "notes_on_the_results": {"notes": ["The gap with spin–orbit coupling is HSE06's, less the 0.03 eV that the coupling takes from the gap in r²SCAN on this structure.", "The remaining notes are on the crystal's structure and ground state.", "Its volume ends 6% smaller than in the measured structure from which it began. The calculation leaves out thermal and zero-point expansion."]}, "run_times": {"this_property": ["HSE06 single point with band energies (44 atoms, 16 k-points, bands at 4 k-points): 20 s on 16 vCPUs (Intel Xeon).", "r²SCAN single point (44 atoms, 24 k-points): 10 s on 4 vCPUs (AMD EPYC).", "r²SCAN single point (44 atoms, 112 k-points): 17 s on 16 vCPUs (Intel Xeon).", "r²SCAN single point with band energies, 2 runs (44 atoms, 24 k-points): 6 s (bands at 10 k-points) and 30 s (bands at 77 k-points) on 16 vCPUs (Intel Xeon).", "r²SCAN+SOC single point with band energies (44 atoms, 24 k-points, with a search for the band edges over many further k-points): 21 s on 16 vCPUs (AMD EPYC).", "Together these used 26 vCPU-minutes.", "Of these, the runs added for a study of the band edges with spin–orbit coupling (methods run: r²SCAN, r²SCAN+SOC) used 20 vCPU-minutes.", "A calculation may also rest on runs that weren't added for it."]}}